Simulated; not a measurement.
{"material": "amorphous SiO₂/largely crystalline HfO₂ with an oxide layer of 50% Hg and 50% Yb", "family": "dipole layers between amorphous silica and largely crystalline hafnia", "design": {"dopant": "Yb", "codopant": "Hg", "share": 50}, "added_cations_1e14_per_cm2": {"Hg": 3.63, "Yb": 3.63}, "method": "Learned potentials made this structure. NEP89 quenched the two films, and PET-MAD relaxed them, and then, with every mass set to 25 u, melted the middle of the stack at 5000 K, held it at 3200 K for 4.5 ps, cooled it to 1400 K in 9 ps and then to 100 K, and relaxed it. r²SCAN in VASP at 420 eV (PAW, Γ point, dipole correction) then relaxed it for up to 12 steps, towards 0.12 eV/Å. Atoms tagged 0 stayed where the potentials put them, and those tagged 2 moved as one body. A threshold shift is the vacuum step of a blank, which is the same stack with a layer of HfO₂, less this stack's. The learned potential is poor for open 4f shells, so it melted Lu in place of Yb, and only the DFT relaxation tells the two apart. There Yb is trivalent, with its 4f electrons held in the core, so their levels are left out of the gap. Our DFT code has no PAW file of Eu, Gd or Yb with 4f in the core, so VASP calculated these cells. The undoped ones are our DFT code's.", "check_against_measurements": "This method missed its check: for six elements, differences between mean shifts were 0.32 V off, where 0.25 was allowed and predicting no change gives 0.44. That supports a large change's direction, and not its size. The other quantities are unchecked. No measured shift was compared for Hg. No measured shift was compared for Yb.", "limits": "There is no silicon channel, gate metal or fixed charge, and the layer was put at the interface by hand. The potentials have no explicit long-range electrostatics. PET-MAD's energies favour large dipoles more than r²SCAN's do, so it probably exaggerates differences between layers. The slab's free faces can set its gap. The melt's height is fixed by an assumed volume for each oxide, which the added thickness mostly repeats.", "note": "This is one small glass. Its step scatters from glass to glass by 0.6 to 1.2 V, depending on the layer, so only the mean of many is a prediction. A state's shares are of its weight inside VASP's PAW spheres, and another division would give other shares.", "zero_of_the_shifts": "The blank only adds HfO₂ to HfO₂, which should shift nothing, yet its vacuum step lies 0.26 ± 0.05 V from that of the stack with no layer, for an unknown cause. So the zero of these shifts is unsure by about that much, and those from the blank were mostly more negative than the measured ones.", "r2SCAN": {"vacuum_step_hafnia_less_silica_eV": -0.283, "slab_gap_eV": 2.393, "highest_filled_state_shares": {"O": 0.94, "Si": 0.0, "Hf": 0.06, "Yb": 0.0, "Hg": 0.0}, "lowest_empty_state_shares": {"O": 0.47, "Si": 0.02, "Hf": 0.02, "Yb": 0.01, "Hg": 0.46}, "threshold_shift_V": -0.685, "largest_force_left_eV_per_angstrom": 0.99, "dopants": {"Hg": {"effective_coordination_number": 2.16, "oxygen_bond_angstrom": 2.061, "share_of_its_oxygens_on_Si": 0.9, "share_of_its_oxygens_on_Hf": 0.3}, "Yb": {"effective_coordination_number": 5.52, "oxygen_bond_angstrom": 2.183, "share_of_its_oxygens_on_Si": 0.55, "share_of_its_oxygens_on_Hf": 0.65}}, "Si_O_Si_bridges": 37, "oxygens_on_one_Si": 21, "O_O_bonds": 0}, "structure_from_the_learned_potentials": {"cell_angstrom": [10.5, 10.5, 29.0], "elements": "O O O Si O O Si O O Si Si Si O O Si Si O Si O Si O Si Si Si O O Si O Si O O O Si Si O O Si O O Si O O Si O O O O O O O O O O Si O Si Si O O Si O O O O O O O O Si O O O O Hf Hf O O O O O O O O Hf Hf O O Hf O O O Hf O O O O Hf Hf O O O O Hf O Hf O O O Hf O Hf Hf O O O O O Hf Hf Hf O O O Hf Hf O O Hf O Hf O O O Hf O Hf O O O O Hf O Hf O Yb O O Hg Yb O Hg O O Yb Hg O Hg Yb O O O O", "tags": "011011110011110001000010000011011101011110111101000011001110011110001010212112212221211212111111112222111222212212111221122122111222221121122211111111111111111111", "positions_angstrom": [[9.99, 1.163, 5.312], [6.725, 1.526, 10.542], [0.153, 3.876, 18.197], [6.334, 0.602, 7.102], [10.302, 8.408, 9.272], [9.504, 5.331, 13.38], [10.251, 4.029, 13.988], [0.056, 9.782, 11.428], [8.33, 4.993, 7.805], [7.31, 4.896, 9.069], [0.145, 1.577, 9.169], [5.542, 7.433, 9.659], [7.987, 9.689, 10.762], [2.136, 1.073, 12.229], [10.016, 8.405, 7.693], [2.273, 7.023, 6.922], [2.165, 5.665, 6.024], [9.082, 7.306, 16.786], [5.89, 4.426, 8.389], [10.462, 2.546, 6.102], [2.137, 4.033, 8.094], [7.879, 7.685, 5.879], [3.963, 4.352, 11.631], [8.198, 4.75, 6.188], [9.816, 9.944, 7.192], [5.176, 10.099, 6.55], [4.969, 8.501, 6.772], [7.59, 0.715, 6.084], [6.733, 2.962, 11.286], [6.818, 6.456, 9.478], [8.616, 7.689, 7.317], [5.158, 3.356, 11.211], [1.437, 2.488, 11.863], [9.065, 9.471, 12.009], [2.608, 6.528, 8.448], [7.642, 4.032, 10.366], [9.007, 10.452, 5.867], [2.614, 3.599, 12.076], [0.82, 5.284, 10.062], [7.729, 0.487, 9.846], [2.273, 8.703, 10.308], [3.49, 7.952, 6.328], [5.696, 9.363, 14.515], [9.061, 7.851, 12.345], [9.109, 1.27, 9.589], [2.281, 7.309, 18.617], [8.546, 9.016, 5.116], [0.231, 2.952, 12.845], [6.987, 0.029, 8.467], [0.841, 7.789, 6.972], [8.214, 6.169, 5.345], [1.482, 3.083, 5.741], [7.952, 7.604, 17.954], [4.779, 4.941, 14.464], [6.249, 7.796, 6.034], [5.566, 3.624, 6.99], [2.211, 5.203, 9.28], [6.08, 9.633, 16.071], [1.03, 0.224, 9.13], [2.477, 4.132, 6.509], [10.492, 2.224, 7.684], [7.28, 2.876, 12.759], [4.966, 7.73, 11.04], [3.516, 5.14, 10.283], [6.364, 5.133, 14.871], [5.664, 2.043, 7.302], [4.088, 3.887, 6.362], [4.992, 8.235, 8.361], [0.88, 9.409, 10.081], [6.736, 4.058, 5.941], [0.839, 2.476, 10.335], [9.41, 3.754, 5.758], [3.563, 0.428, 21.871], [3.92, 0.535, 19.752], [2.15, 5.685, 22.356], [9.049, 8.259, 15.522], [5.096, 0.442, 18.022], [8.771, 2.186, 23.835], [8.773, 9.182, 23.836], [2.254, 5.405, 20.305], [1.035, 0.435, 22.07], [6.286, 3.936, 22.071], [0.714, 9.186, 23.882], [3.912, 9.742, 16.722], [10.067, 0.434, 23.463], [1.035, 4.452, 14.897], [10.148, 5.706, 19.946], [2.152, 9.184, 22.356], [4.551, 8.238, 17.794], [8.772, 5.686, 23.838], [8.73, 10.398, 13.247], [8.977, 3.894, 19.727], [7.648, 2.243, 20.225], [2.803, 4.403, 17.96], [5.031, 9.304, 20.056], [6.38, 8.094, 13.867], [1.143, 5.633, 18.642], [2.629, 3.9, 15.922], [8.815, 7.429, 21.878], [3.521, 9.182, 23.829], [8.815, 0.43, 21.879], [0.713, 2.186, 23.883], [1.249, 9.108, 18.443], [7.862, 0.378, 18.271], [7.729, 4.091, 16.04], [6.287, 0.437, 22.07], [3.562, 3.932, 21.872], [1.034, 3.935, 22.068], [4.815, 7.435, 23.457], [7.799, 3.887, 18.035], [7.403, 9.186, 22.363], [2.15, 2.186, 22.355], [7.7, 9.087, 20.251], [5.961, 2.185, 23.884], [6.866, 2.312, 16.052], [8.74, 5.864, 16.107], [10.123, 2.151, 19.923], [4.814, 0.434, 23.456], [10.067, 3.934, 23.462], [1.155, 2.053, 18.428], [2.398, 2.168, 20.084], [1.036, 7.434, 22.069], [6.288, 7.436, 22.072], [3.846, 4.158, 19.769], [4.815, 3.934, 23.456], [5.962, 5.684, 23.884], [7.705, 5.672, 20.29], [9.145, 0.33, 19.749], [10.432, 7.223, 17.725], [7.402, 2.186, 22.362], [3.52, 2.183, 23.826], [3.522, 5.686, 23.827], [0.715, 5.684, 23.882], [10.067, 7.434, 23.462], [10.19, 8.955, 19.8], [8.86, 7.328, 19.817], [3.564, 7.43, 21.871], [4.899, 2.449, 19.573], [2.654, 0.2, 18.2], [8.812, 3.933, 21.879], [7.402, 5.686, 22.364], [5.961, 9.187, 23.884], [3.94, 7.619, 19.721], [4.846, 5.824, 19.682], [8.118, 6.966, 14.118], [1.968, 2.205, 16.589], [5.87, 0.306, 13.65], [2.793, 7.823, 12.173], [7.687, 1.442, 14.18], [2.033, 8.927, 16.507], [2.294, 7.615, 14.726], [3.708, 5.757, 15.38], [9.144, 3.192, 14.905], [6.51, 9.224, 18.309], [10.311, 6.45, 11.373], [2.426, 9.267, 20.222], [3.988, 0.846, 12.964], [6.589, 2.038, 18.249], [0.103, 0.358, 18.213], [4.235, 3.416, 14.795], [4.533, 5.256, 12.854], [4.046, 9.386, 14.679]]}, "structure_after_r2SCAN": {"cell_angstrom": [10.5, 10.5, 29.0], "elements": "O O O Si O O Si O O Si Si Si O O Si Si O Si O Si O Si Si Si O O Si O Si O O O Si Si O O Si O O Si O O Si O O O O O O O O O O Si O Si Si O O Si O O O O O O O O Si O O O O Hf Hf O O O O O O O O Hf Hf O O Hf O O O Hf O O O O Hf Hf O O O O Hf O Hf O O O Hf O Hf Hf O O O O O Hf Hf Hf O O O Hf Hf O O Hf O Hf O O O Hf O Hf O O O O Hf O Hf O Yb O O Hg Yb O Hg O O Yb Hg O Hg Yb O O O O", "tags": "011011110011110001000010000011011101011110111101000011001110011110001010212112212221211212111111112222111222212212111221122122111222221121122211111111111111111111", "positions_angstrom": [[9.99, 1.163, 5.312], [6.709, 1.522, 10.503], [0.037, 3.566, 18.015], [6.334, 0.602, 7.102], [10.285, 8.388, 9.28], [9.45, 5.16, 13.298], [10.155, 3.862, 13.944], [-0.058, 9.756, 11.473], [8.33, 4.993, 7.805], [7.31, 4.896, 9.069], [0.141, 1.528, 9.153], [5.608, 7.499, 9.666], [7.914, 9.655, 10.754], [2.157, 1.046, 12.142], [10.016, 8.405, 7.693], [2.273, 7.023, 6.922], [2.165, 5.665, 6.024], [8.984, 7.096, 16.607], [5.89, 4.426, 8.389], [10.462, 2.546, 6.102], [2.137, 4.033, 8.094], [7.879, 7.685, 5.879], [3.892, 4.31, 11.572], [8.198, 4.75, 6.188], [9.816, 9.944, 7.192], [5.176, 10.099, 6.55], [4.969, 8.501, 6.772], [7.59, 0.715, 6.084], [6.681, 2.948, 11.257], [6.834, 6.459, 9.49], [8.616, 7.689, 7.317], [5.083, 3.296, 11.162], [1.393, 2.439, 11.812], [8.954, 9.354, 12.011], [2.608, 6.528, 8.448], [7.611, 4.04, 10.386], [9.007, 10.452, 5.867], [2.536, 3.583, 12.037], [0.791, 5.241, 10.011], [7.718, 0.465, 9.842], [2.081, 8.471, 10.548], [3.49, 7.952, 6.328], [5.636, 9.174, 14.252], [8.956, 7.713, 12.234], [9.116, 1.211, 9.586], [2.18, 6.998, 18.29], [8.546, 9.016, 5.116], [0.181, 2.79, 12.818], [6.987, 0.029, 8.467], [0.841, 7.789, 6.972], [8.214, 6.169, 5.345], [1.482, 3.083, 5.741], [7.84, 7.363, 17.758], [4.719, 4.663, 14.358], [6.249, 7.796, 6.034], [5.566, 3.624, 6.99], [2.192, 5.202, 9.26], [5.82, 9.507, 15.819], [1.048, 0.166, 9.207], [2.477, 4.132, 6.509], [10.492, 2.224, 7.684], [7.144, 2.811, 12.759], [4.995, 7.833, 11.021], [3.491, 5.131, 10.255], [6.253, 4.957, 14.812], [5.664, 2.043, 7.302], [4.088, 3.887, 6.362], [4.992, 8.235, 8.361], [0.798, 9.366, 10.164], [6.736, 4.058, 5.941], [0.822, 2.46, 10.288], [9.41, 3.754, 5.758], [3.411, 0.123, 21.66], [3.796, 0.267, 19.593], [1.999, 5.38, 22.145], [8.908, 8.056, 15.352], [4.96, 0.219, 17.847], [8.62, 1.881, 23.624], [8.622, 8.877, 23.626], [2.123, 5.15, 20.078], [0.884, 0.13, 21.859], [6.135, 3.631, 21.86], [0.562, 8.881, 23.671], [3.805, 9.652, 16.551], [9.916, 0.129, 23.252], [0.941, 4.236, 14.894], [10.004, 5.448, 19.685], [2.0, 8.88, 22.145], [4.348, 8.081, 17.515], [8.621, 5.381, 23.627], [8.616, 10.212, 13.292], [8.872, 3.602, 19.579], [7.533, 1.935, 20.025], [2.665, 4.032, 17.754], [4.862, 9.0, 19.82], [6.337, 7.897, 13.669], [0.998, 5.34, 18.434], [2.502, 3.458, 15.801], [8.663, 7.124, 21.667], [3.37, 8.878, 23.618], [8.664, 0.125, 21.668], [0.561, 1.881, 23.672], [1.089, 8.811, 18.304], [7.72, 0.099, 18.064], [7.631, 3.899, 15.967], [6.136, 0.132, 21.859], [3.41, 3.627, 21.662], [0.882, 3.63, 21.857], [4.663, 7.13, 23.246], [7.68, 3.63, 17.915], [7.251, 8.881, 22.152], [1.998, 1.881, 22.144], [7.543, 8.803, 20.032], [5.809, 1.88, 23.673], [6.704, 2.153, 15.912], [8.637, 5.648, 15.943], [10.006, 1.835, 19.711], [4.663, 0.129, 23.245], [9.916, 3.629, 23.251], [1.015, 1.738, 18.277], [2.26, 1.862, 19.898], [0.885, 7.129, 21.858], [6.136, 7.131, 21.861], [3.703, 3.877, 19.595], [4.663, 3.63, 23.246], [5.81, 5.379, 23.674], [7.572, 5.367, 20.085], [8.998, 0.023, 19.557], [10.379, 6.974, 17.452], [7.25, 1.881, 22.151], [3.368, 1.878, 23.615], [3.37, 5.381, 23.616], [0.563, 5.379, 23.671], [9.915, 7.129, 23.251], [10.033, 8.631, 19.58], [8.666, 7.026, 19.654], [3.412, 7.126, 21.66], [4.757, 2.166, 19.435], [2.519, -0.095, 18.058], [8.66, 3.628, 21.668], [7.25, 5.381, 22.153], [5.81, 8.882, 23.673], [3.757, 7.332, 19.535], [4.672, 5.548, 19.396], [8.043, 6.756, 13.972], [1.838, 1.782, 16.37], [5.842, 0.128, 13.433], [3.041, 8.688, 12.35], [7.593, 1.322, 14.104], [1.87, 8.824, 16.248], [2.592, 7.038, 15.622], [3.601, 5.376, 15.332], [9.041, 3.011, 14.838], [6.362, 8.96, 18.134], [10.204, 6.347, 11.268], [2.258, 8.903, 20.019], [4.058, 1.019, 12.852], [6.464, 1.775, 18.118], [-0.024, 0.042, 18.036], [4.163, 3.134, 14.603], [4.471, 5.179, 12.82], [3.943, 9.023, 14.269]]}, "run_times": ["melt and quench of 2 cells with the learned potential PET-MAD, 64 runs (162 atoms): 2,066 to 5,110 s each on 4 vCPUs (AMD EPYC, Intel Xeon).", "r²SCAN relaxation in VASP, 114 runs (162 atoms): 1,235 to 19,064 s each on 16 vCPUs (AMD EPYC, Intel Xeon).", "HSE06 single point in VASP, 3 runs (162 atoms): 1,603 to 1,974 s each on 16 vCPUs (AMD EPYC)."]}